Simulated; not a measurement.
{"formula": "Sc4FeAg3", "space_group": "P4/mmm", "property": "plasma frequency and Fermi velocity", "method": {"name": "r²SCAN", "program": "The DFT code and BoltzTraP2 26.3.1", "known_error": "In our tests on 28 metals, its plasma frequencies missed the measured ones by 13% in the median and were mostly too high, most of all in the magnets Fe and FeSn, at 1.7 and 2.6 times the measured."}, "notes": ["BoltzTraP2 interpolated the bands from 360 irreducible k-points. The sums over the Fermi surface are at 300 K, without spin–orbit coupling. The plasma frequency is Drude's, unscreened. All electrons are taken to have one mean free path λ, which isn't calculated. Correlations that make electrons heavier are left out.", "These are the figures of the magnetic order that is given, and can change much with that order.", "The remaining notes are on the crystal's structure and ground state.", "r²SCAN puts the magnetic metals Cr, Fe and Co too low in energy beside many of their compounds, so one that has been made can seem unstable, most of all where that element is among its competing phases.", "r²SCAN can give a metal moments that are too large, or that the real one lacks, and can choose the wrong order."], "values": {"plasma_frequency_eV": 4.63, "rms_fermi_velocity_1e5_m_per_s": 4.33, "resistivity_times_mean_free_path_1e-16_ohm_m2": 11.2, "lowest_plasma_frequency_eV": 3.92, "highest_plasma_frequency_eV": 4.95, "resistivity_times_mean_free_path_along_best_axis_1e-16_ohm_m2": 9.64, "resistivity_times_mean_free_path_along_worst_axis_1e-16_ohm_m2": 16.5, "spin_polarisation_of_current_percent": 28}, "structure": {"cell": {"a": 3.307, "c": 13.951}, "sites": [["Sc", "2g", 0, 0, 0.11], ["Sc", "2g", 0, 0, 0.3711], ["Fe", "1c", 0.5, 0.5, 0], ["Ag", "1d", 0.5, 0.5, 0.5], ["Ag", "2h", 0.5, 0.5, 0.2428]], "relaxed_in": "r²SCAN", "starting_structure": "a calculated one from the Alexandria database"}, "ground_state": {"method": "r²SCAN", "program": "dft", "energy_above_hull_meV_per_atom": 50, "magnetic_order": "ferromagnetic"}, "notes_on_the_results": {"notes": ["The plasma frequency is 4.95 eV in the ab plane and 3.92 along c, with a root mean square of 4.63.", "The resistivity times λ is 9.64 × 10⁻¹⁶ Ω m² in the ab plane and 16.5 along c, with a harmonic mean of 11.2.", "The mean plasma frequency is 3.70 eV for the majority spin and 2.78 eV for the minority spin, which add in squares. In these sums the two spins have 0.33 and 0.50 states per eV and atom, with root-mean-square velocities of 5.49 and 3.35 × 10⁵ m/s. With one relaxation time, the current's spin polarisation is 28%, in favour of the majority spin."]}, "run_times": {"this_property": ["r²SCAN single point with band energies, 5 runs (8 atoms, 576 k-points, spin-polarised): from 17 s (bands at 63 k-points) to 32 s (bands at 320 k-points) on 16 vCPUs (AMD EPYC), summing to 1.9 min.", "BoltzTraP2, band interpolation and Boltzmann transport, 3 runs (8 atoms, 16 bands): from 13 s (360 irreducible k-points) to 25 s (144 irreducible k-points) on 4 vCPUs (Intel Xeon), summing to 55 s.", "Together these used 35 vCPU-minutes."]}}